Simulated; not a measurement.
{"formula": "Pd7Cu", "space_group": "Fm-3m", "property": "a calculation that gave no result", "of": {"calculation": "the phonons' Boltzmann equation", "settings": {"functional": "r2SCAN", "temperature": 300, "grain": 100}}, "method": {"name": "the phonons' Boltzmann equation, for the crystal as relaxed in r²SCAN", "program": "dft"}, "caution": "The crystal's structure or ground state is in some doubt; see the notes after the results.", "structure": {"cell": {"a": 7.752}, "sites": [["Pd", "4a", 0, 0, 0], ["Pd", "24d", 0, 0.25, 0.25], ["Cu", "4b", 0.5, 0.5, 0.5]], "relaxed_in": "r²SCAN", "starting_structure": "a calculated one from the Alexandria database"}, "ground_state": {"method": "r²SCAN", "program": "dft", "energy_above_hull_meV_per_atom": 0, "magnetic_order": "ferromagnetic", "kind_of_order_is_decided_in_this_method": false}, "notes_on_the_results": {"notes": ["The conductivity isn't settled, since in 1 of the first 2 pairs of displaced supercells the electrons settled with other magnetic moments than the crystal's at rest. The supercells have other k-points and another smearing than the ground state, which can change a metal's moments too.", "The remaining notes are on the crystal's structure and ground state.", "The magnetic order is undecided, since the lowest states are too close to rank with confidence. DFT often gives a metal weak moments that the real one lacks, so this one's may not be real."]}, "run_times": {"this_calculation": ["Drawing of randomly displaced supercells: 1 s on 4 vCPUs (Intel Xeon).", "r²SCAN single point, 4 runs (spin-polarised): from 4.8 min (24 atoms, 60 k-points) to 8.7 min (40 atoms, 30 k-points) on 16 vCPUs, summing to 25 min.", "Together these used 6.6 vCPU-hours."]}}